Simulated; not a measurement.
{"formula": "Rb3Ti3O(PO4)3(P2O7)", "space_group": "Pca2_1", "property": "an insulator's band gap by Slater's half-occupation idea, a semilocal stand-in for GW", "method": {"name": "the DFT-1/2 method, starting from the crystal as relaxed in r²SCAN", "program": "VASP 6.6.1; Quantum ESPRESSO 7.5 for the free atoms' tabulated potentials", "run_in": "PBEsol-1/2", "in_general": "Ferreira, Marques and Teles's method (2008) adds to PBEsol the change in an atom's potential on losing half an electron, cut off to give the widest gap. It is self-consistent, without spin–orbit coupling. Against Tran and Blaha's measured gaps (2017), ours average 0.3 eV too wide for 32 semiconductors (at worst 1.0), and too narrow for five wide-gap oxides (0.5), seven wide-gap halides (1.0), and copper(I) oxide and halides (0.9). Quantum ESPRESSO's atomic code gives that change in the potential, and VASP the levels. Our own scripts trim the change, add it to the PAW data, choose the shells and radii, and find the band edges.", "caveats": ["Its base functional and its rule for d shells were kept here partly because the alternatives overshot measured gaps further, and this crystal may have been among those compared."]}, "structure": {"cell": {"a": 18.358, "b": 6.316, "c": 14.847}, "sites": [["Rb", "4a", 0.1486, 0.1321, 0], ["Rb", "4a", 0.1534, 0.1291, 0.5536], ["Rb", "4a", 0.176, 0.1513, 0.2785], ["Ti", "4a", 0.0444, 0.7439, 0.1528], ["Ti", "4a", 0.0514, 0.7441, 0.3897], ["Ti", "4a", 0.1476, 0.7524, 0.7811], ["P", "4a", 0.0025, 0.2457, 0.4204], ["P", "4a", 0.0101, 0.755, 0.6236], ["P", "4a", 0.1024, 0.2547, 0.7775], ["P", "4a", 0.2225, 0.641, 0.1284], ["P", "4a", 0.2269, 0.6437, 0.4373], ["O", "4a", 0.0164, 0.7587, 0.0198], ["O", "4a", 0.0285, 0.759, 0.5236], ["O", "4a", 0.0358, 0.4407, 0.1469], ["O", "4a", 0.0393, 0.0562, 0.1481], ["O", "4a", 0.0487, 0.4408, 0.3974], ["O", "4a", 0.0509, 0.0558, 0.3958], ["O", "4a", 0.0537, 0.2527, 0.8612], ["O", "4a", 0.0593, 0.2512, 0.6895], ["O", "4a", 0.067, 0.7594, 0.8627], ["O", "4a", 0.0705, 0.7481, 0.2696], ["O", "4a", 0.0818, 0.762, 0.6781], ["O", "4a", 0.1477, 0.7469, 0.117], ["O", "4a", 0.1509, 0.4527, 0.7795], ["O", "4a", 0.1546, 0.0645, 0.7805], ["O", "4a", 0.1556, 0.755, 0.4124], ["O", "4a", 0.2112, 0.7593, 0.8881], ["O", "4a", 0.2219, 0.4058, 0.1316], ["O", "4a", 0.2277, 0.4089, 0.4316], ["O", "4a", 0.2341, 0.7237, 0.5405], ["O", "4a", 0.2358, 0.7554, 0.7039]], "relaxed_in": "r²SCAN", "starting_structure": "a measured one from the Crystallography Open Database"}, "values": {"band_gap_in_PBEsol-1/2_in_eV": 4.02, "excess_of_the_least_direct_gap_over_the_band_gap_in_PBEsol-1/2_in_eV": 0.03}, "notes_on_the_results": {"notes": ["Band gap in PBEsol-1/2, by VASP, on the structure that r²SCAN gave: 4.02 eV, indirect, from Γ to the zone-boundary point k = (0, 0.5, 0). The least direct gap is 4.05 eV, at Γ. Here k is in the reciprocal axes of the conventional cell.", "In plain PBEsol, the valence top's projection on the atoms' orbitals is 99% O p. Half an electron was taken from O 2p.", "The radius was scanned on a coarser k-mesh, where plain PBEsol gives a gap of 2.70 eV. With O 2p's potential cut off at 1.24, 1.45 and 1.70 Å, the gap is 3.82, 4.02 and 3.83 eV, so 1.45 Å was taken.", "With the correction, the projection is 99% O p at the valence top, and 88% Ti d at the conduction bottom.", "Band gap in r²SCAN itself, by our DFT code in the ground state: 3.07 eV, indirect, from Γ to a point near k = (0, 0.33, 0)."]}, "run_times": {"this_calculation": ["VASP, PBEsol-1/2 ground state and band-edge search, with the coarser runs that choose the correction (124 atoms, 6 k-points): 18 h on 60 vCPUs (AMD EPYC)."]}}